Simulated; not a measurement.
{"formula": "Sr2HfTe4", "space_group": "Pbam", "property": "refractive index and optical absorption", "method": {"name": "r²SCAN+rVV10 by independent particles, moved to HSE06's gap, without excitons, local fields, phonons or spin–orbit coupling", "program": "dft", "known_error": "In our tests on 54 crystals with direct gaps over 1.2 eV, it missed the refractive index measured below the gap by 3% on average, while Abbe numbers were about a quarter too high, and absorption near the edge was often only half the measured."}, "notes": ["If p, d or f levels of Te form a band edge, spin–orbit coupling mixes them, which can brighten a weak or forbidden transition, though not one that parity forbids, and can shrink the spread between polarisations.", "The onsets share the error of HSE06's gap. In our tests on 150 semiconductors to which it gave 1 to 4 eV, HSE06 missed the measured gap by 0.3 eV on average, and was up to about 1 eV too narrow in ionic ones.", "The remaining notes are on the crystal's structure and ground state.", "Without spin–orbit coupling, a narrow gap in r²SCAN+rVV10 of a compound of Sb, Te, Hg or Tl can be too wide as well as too narrow.", "With spin–orbit coupling a gap in r²SCAN+rVV10 is usually too narrow, so it needn't be nearer the real one than the gap without."], "caution": "Some of these results are doubtful; see the notes after them.", "values": {"refractive_index_at_long_wavelengths": 2.84, "electronic_permittivity": 8.08, "refractive_index_at_589_nm": 3.28, "refractive_index_at_589_nm_by_polarisation": {"along a": 3.35, "along b": 3.39, "along c": 3.14}, "birefringence_at_long_wavelengths": 0.219, "birefringence_at_589_nm": 0.249, "abbe_number": null, "onset_of_direct_absorption_at_1_per_μm_eV": 1.43, "onset_above_band_gap_eV": 0.42, "onset_of_direct_absorption_at_10_per_μm_eV": 2.38, "direct_absorption_at_589_nm_per_μm": 5.5, "efficiency_of_an_ideal_solar_cell_0.5_μm_thick_by_direct_absorption_percent": 21.2}, "structure": {"cell": {"a": 8.207, "b": 13.351, "c": 4.421}, "sites": [["Sr", "4g", 0.0947, 0.321, 0], ["Hf", "2b", 0, 0, 0.5], ["Te", "4g", 0.2261, 0.0512, 0], ["Te", "4h", 0.1192, 0.7993, 0.5]], "relaxed_in": "r²SCAN+rVV10", "starting_structure": "a guess, made by putting other elements into a known structure and scaling its cell"}, "ground_state": {"method": "r²SCAN+rVV10", "program": "dft", "energy_above_hull_meV_per_atom": 86, "magnetic_order": "none"}, "notes_on_the_results": {"notes": ["Every transition is moved up by 0.35 eV, which makes the least direct gap 1.01 eV, as in HSE06. That is also its band gap.", "The transition across r²SCAN+rVV10's least direct gap, at Γ, is forbidden or nearly so: its Kane energy 2|p|²/m is under 0.01 eV. The first transition at that point whose mean Kane energy is 1 eV or more lies 1.00 eV higher.", "Direct absorption that is under 1 per μm, but can still matter in a thick piece, begins at the least direct gap of 1.01 eV.", "Some polarisation reaches 1 per μm at 1.40 eV, and at 2.14 eV all of them do, a spread of 0.74 eV. By axis, it is first reached at 1.98 eV along a, 2.14 eV along b and 1.40 eV along c.", "Up to 8 eV, the mean ε₂, smoothed by 0.1 eV, has peaks of 2.1 at 1.8 eV, 9.8 at 2.9 eV and 9.4 at 5.8 eV.", "Light of 589 nm lies above the direct gap, so the index there is the real part of a complex one, which we haven't tested and which can change fast with the wavelength. The mean index rises by 0.4577 from 656 to 486 nm, for an Abbe number of 5.0, which doesn't count, since the crystal absorbs at or near those wavelengths.", "Sunlight (AM1.5G) offers 47.5 mA/cm² above the band gap of 1.01 eV, of which a film 500 nm thick on a mirror, with no reflection at its front, absorbs 32.3. With only the radiative loss of a perfect absorber with that gap, a film's efficiency would be 21.2%.", "Spin–orbit coupling, which is left out, narrows the least direct gap by 0.21 eV, and may move the onsets by as much. The absorption at 589 nm could then be much stronger."]}, "run_times": {"this_property": ["HSE06 single point with band energies (14 atoms, 32 k-points, bands at 2 k-points): 33 s on 32 vCPUs (AMD EPYC).", "r²SCAN+rVV10 single point with independent-particle optics (14 atoms, 72 k-points, 223 bands, k·p interpolation between the k-points): 3.4 min on 4 vCPUs (AMD EPYC).", "r²SCAN+rVV10 single point with independent-particle optics (14 atoms, 72 k-points, 1 k-point for the optics, 54 empty bands): 78 s on 4 vCPUs (AMD EPYC).", "Together these used 36 vCPU-minutes."]}}